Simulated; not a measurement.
{"formula": "Ga3AlN4", "space_group": "P-43m", "property": "Bader charges", "method": {"name": "r²SCAN, with Bader's analysis of the density", "program": "our DFT code", "known_error": "In our tests on over 100 crystals, our DFT code's and VASP's mean charges of an element differed by 0.01 e in the median, and by about 0.3 e at most, in perchlorates, where our DFT code's match a calculation with all the electrons."}, "notes": ["A Bader charge is not an oxidation state: in a salt it's usually smaller, and in an alloy it also counts how the atoms share the space.", "Our own script averages the atoms' charges, and gives any maximum of the density on a bond between two like atoms of a non-metal or metalloid to those atoms.", "The remaining notes are on the crystal's structure and ground state.", "The gap in r²SCAN is typically 20 to 30% too narrow, by our tests."], "values": {"mean_charges_e": {"Ga": 1.64, "Al": 2.48, "N": -1.85}, "mean_basin_volumes_Å3": {"Ga": 9.2, "Al": 3.9, "N": 14.4}}, "structure": {"cell": {"a": 4.466}, "sites": [["Ga", "3c", 0, 0.5, 0.5], ["Al", "1a", 0, 0, 0], ["N", "4e", 0.2447, 0.2447, 0.2447]], "relaxed_in": "r²SCAN", "starting_structure": "a calculated one from the Open Quantum Materials Database"}, "ground_state": {"method": "r²SCAN", "program": "our DFT code", "energy_above_hull_meV_per_atom": 12, "magnetic_order": "none"}, "notes_on_the_results": {"notes": ["The remaining notes are on the crystal's structure and ground state.", "Another structure of this formula, one from the Materials Project in space group Pm, lies 8 meV per atom below the crystal."]}, "run_times": {"this_property": ["Our DFT code, r²SCAN single point with Bader charges (8 atoms, 500 k-points): 8 s on 4 vCPUs (AMD EPYC)."]}}